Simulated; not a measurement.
{"formula": "Cr3RhTe8", "space_group": "R-3m", "property": "band gap", "method": {"name": "HSE06, without phonons or spin–orbit coupling", "program": "dft", "known_error": "In our tests HSE06 left no gap in two magnets that are measured to have one of about 1 eV or more."}, "notes": ["The calculation keeps the crystal's symmetry, so it could miss a gap that needs orbitals or charges to order, or atoms to pair.", "The remaining notes are on the crystal's structure and ground state.", "r²SCAN+rVV10 can give a metal moments that are too large, or that the real one lacks, and can choose the wrong order."], "values": {"band_gap_eV": 0.0}, "structure": {"cell": {"a": 7.532, "c": 19.215}, "sites": [["Cr", "9d", 0.5, 0, 0.5], ["Rh", "3b", 0, 0, 0.5], ["Te", "6c", 0, 0, 0.2495], ["Te", "18h", 0.1651, 0.8349, 0.5817]], "relaxed_in": "r²SCAN+rVV10", "starting_structure": "a calculated one from the Alexandria database"}, "ground_state": {"method": "r²SCAN+rVV10", "program": "dft", "energy_above_hull_meV_per_atom": 67, "band_gap_eV": 0.0, "band_gap_with_spin_orbit_eV": 0.0, "magnetic_order": "ferromagnetic"}, "notes_on_the_results": {"notes": ["Neither spin has a gap at the Fermi level in HSE06.", "The remaining notes are on the crystal's structure and ground state.", "The crystal's relaxation began in space group C2/m with 12 atoms in the primitive cell, and ended within 0.03 Å of the higher symmetry of space group R-3m."]}, "run_times": {"this_property": ["HSE06 single point with band energies (12 atoms, 48 k-points, bands at 8 k-points, spin-polarised): 83 s on 16 vCPUs (AMD EPYC).", "HSE06 single point with band energies (12 atoms, 48 k-points, bands at 8 k-points, spin-polarised): 53 s on 32 vCPUs (AMD EPYC).", "PBEsol+U single point, 6 runs (12 atoms, 2×2×2 k-mesh, spin-polarised): 9 to 21 s each on 4 vCPUs (Intel Xeon), summing to 95 s.", "PBEsol+U search for the lowest filling of the orbitals (12 atoms, 2×2×2 k-mesh, spin-polarised, light settings): 26 s on 4 vCPUs (Intel Xeon).", "Together these used 58 vCPU-minutes."]}}